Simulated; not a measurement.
{"formula": "FeGeSbO6", "space_group": "P-31c", "property": "effective masses", "method": {"name": "r²SCAN+U without spin–orbit coupling or phonons, as the bare bands' conductivity masses, averaged over each edge's carriers at 300 K", "program": "The DFT code and BoltzTraP2 26.3.1"}, "notes": ["A carrier's mass is the harmonic mean over directions.", "The distance to the next band is the least at one k-point, among the states within 0.1 eV of the edge.", "The moments are held in their order, which a real crystal may have lost at 300 K. Another order, even of nearly the same energy, can halve or double a heavy mass.", "Values are capped at 50 mₑ. A heavier mass is only rough, and the interpolation's noise can make it far too light.", "These masses can depend strongly on the U, and with the same U two codes differed by a quarter in one of our tests. Real carriers in such a crystal may hop as small polarons, which are left out.", "The remaining notes are on the crystal's structure and ground state.", "In our tests on oxides, the gap in r²SCAN with a U missed measured ones by 0.5 eV on average, and was about as often too wide as too narrow.", "r²SCAN+U can choose the wrong magnetic order, or give one to a crystal that really has none."], "caution": "Some of these results are doubtful; see the notes after them.", "structure": {"cell": {"a": 4.989, "c": 8.764}, "sites": [["Fe", "2b", 0, 0, 0], ["Ge", "2c", "1/3", "2/3", 0.25], ["Sb", "2d", "2/3", "1/3", 0.25], ["O", "12i", 0.013, 0.3519, 0.1309]], "relaxed_in": "r²SCAN+U (U = 2.5 eV on Fe)", "starting_structure": "a calculated one from the Alexandria database"}, "values": {"electron_mass_mₑ": 7.6, "electron_masses_by_direction_mₑ": {"in the ab plane": 5.2, "along c": "over 50"}, "electron_density_of_states_mass_mₑ": 19, "effective_density_of_conduction_states_at_300_K_per_cm3": 2.1e+21, "conduction_bottom_at": "L", "distance_to_the_next_conduction_band_of_its_spin_eV": 0.0, "hole_mass_mₑ": 3.2, "hole_masses_by_direction_mₑ": {"in the ab plane": 5.5, "along c": 1.7}, "hole_density_of_states_mass_mₑ": 7.9, "effective_density_of_valence_states_at_300_K_per_cm3": 5.6e+20, "valence_top_at": "L", "distance_to_the_next_valence_band_of_its_spin_eV": 0.02}, "ground_state": {"method": "r²SCAN+U", "program": "dft", "energy_above_hull_meV_per_atom": 72, "magnetic_order": "antiferromagnetic"}, "notes_on_the_results": {"notes": ["Electrons, whose edge lies at L: 5.25 mₑ in the ab plane and 76 along c, with a harmonic mean of 7.61. Their density-of-states mass, with all bands and valleys, is 18.9 mₑ. At the edge's own wavevector, the next band of its spin lies 0.13 eV higher. Among the states within 0.1 eV of the edge, that vertical distance falls to zero.", "The remaining notes are on the crystal's structure and ground state.", "Another structure of this formula, one built by analogy with a form of CrGeSbO₆, in space group P4_2nm, lies 63 meV per atom below the crystal."], "on_the_method": {"known_error": "We have no test on magnets or on bands as narrow as its electrons' and holes', whose masses depend strongly on the functional and the U, and whose real carriers often hop as small polarons."}}, "run_times": {"this_property": ["r²SCAN+U single point with band energies, 5 runs (18 atoms, 320 k-points, spin-polarised): from 19 s (bands at 73 k-points) to 52 s (bands at 320 k-points) on 16 vCPUs (AMD EPYC), summing to 3.0 min.", "BoltzTraP2, band interpolation and Boltzmann transport (18 atoms, 16 bands, 593 irreducible k-points): 14 s on 4 vCPUs (AMD EPYC).", "Together these used 49 vCPU-minutes."]}}